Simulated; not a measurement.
{"molecule": "ZrEt4", "what": "How tetraethylzirconium ionises, takes up an electron and breaks into ions, in the gas", "formula": "C8H20Zr", "ligands": {"Et": "ethyl"}, "about": "Each species is calculated as one molecule in vacuum, in its lowest form found. Molecules are chosen to fill series, and some have never been made.", "series": ["The ions of MEt4, in the gas", "The ions of ZrX4, in the gas", "The ions of ZrEt₄₋ₙClₙ, in the gas", "Ions by the loss of Et from MEt4, in the gas", "Ions by the loss of X from ZrX4, in the gas"], "method": {"program": "PySCF 2.15.1, with density fitting. Our own code converges most of its orbitals, by direct minimisation, moves the atoms, and does some of its sums in a faster order.", "structures": "Relaxed in ωB97X-D3(BJ) and def2-TZVP (def2-SVP on C and H past 12 atoms), with core potentials beyond Kr, and with diffuse s and p functions for an anion. Differences of its forces gave the harmonic vibrations. Hirshfeld's charges and spins rest on spherical, spin-restricted Hartree–Fock atoms in their ground configurations, with fractional fillings.", "search": "A neutral's shapes, conformers and spins were searched with the learned potential OrbMol-v2, and then with DFT. Each ion was relaxed in its likely spins, first in def2-SVP, from the neutral's structure, from forms that the potential proposed and, with up to 8 atoms, from stretched and bent ones. It's the lowest form that any start reached, even if its bonds changed. Other isomers weren't searched for, and may lie lower.", "energies": "Differences of single points on those structures, with all electrons and scalar relativity (X2C), in x2c-TZVPPall with diffuse s, p and d functions (on H, x2c-TZVPall with a diffuse s). Each electronic state is the lowest found in ωB97X-D3(BJ), and the other methods start from it. Open shells are unrestricted, and so is a singlet where that was found to lower it. The main method is ωB97M-V, whose VV10 term is added after convergence, and B2GP-PLYP is a double hybrid. Each species has the spin that is lowest in ωB97M-V, unless all three other functionals put another lower. PBE0, and r²SCAN more so, tend to spread a hole or an extra electron too widely, which makes such ions too stable. An anion counts only if it holds its electron, in ωB97M-V and at its own structure, since the energy of one that doesn't depends on the basis.", "shared_terms": "Every method's value includes the same spin–orbit shift, from two-component X2C with Boettger's screening, in a split-valence basis, with 30% exact and 70% non-collinear Slater exchange, whose spin part is scaled where a transition metal's spin would otherwise change. In tests that scaling itself lowered a state by up to 0.14 eV (2% of an ionisation energy), and which states had it isn't recorded. The shift can also miss much of a degenerate level's lowering, which matters most in small radicals of heavy metals. Adiabatic values and thresholds are for 0 K, with the same unscaled zero-point energies. Vertical ones have none. An affinity is positive where the anion lies below the neutral.", "neutrals_whose_search_was_refined_in_PBE0-D3(BJ)_in_dft": ["ZrEt4", "ZrEt3", "C2H5"]}, "checks_against_measurements": ["On 24 measured vertical ionisation energies of transition metals' compounds (d⁰ and d¹⁰ halides and oxides, metallocenes and two carbonyls), ωB97M-V is off by a mean of 0.22 eV (2.3%), which passes the limit of 5% that was set beforehand, as do its trends. It had no case like this one, so this counts as unchecked.", "On 23 measured adiabatic ionisation energies of transition metals' compounds (small oxides, carbonyls, Cp compounds and three monofluorides), ωB97M-V is off by a mean of 0.22 eV (2.9%), which passes the limit of 5% that was set beforehand, as do its trends. It had no case like this one, so this counts as unchecked.", "On 36 measured adiabatic electron affinities of transition metals' compounds (mostly oxides and carbonyls, with only two halides), ωB97M-V is off by a mean of 0.20 eV (9.8%), which passes the limit of 12% that was set beforehand, as do its trends. It had no case like this one, so this counts as unchecked.", "On 14 measured vertical detachment energies (two thirds of them of metal halides' closed-shell anions), ωB97M-V is off by a mean of 0.13 eV (2.7%), but that is too few to judge. It gave no value for 1 more. Its mean signed error is -2.0%, and its largest is 0.22 eV. Its differences between related molecules are 17% off, and 5 of the 5 that are clearly not zero have the right sign. The other methods' mean errors are PBE0-D3(BJ) 11.1% on 14, r²SCAN-D4 15.0% on 14, B2GP-PLYP-D3(BJ) 5.4% on 14, CCSD(T) 1.2% on 14.", "On 16 measured thresholds of dissociative ionisation (of halomethanes, three hydrides and three carbonyls), ωB97M-V is off by a mean of 0.25 eV (2.1%), which passes the limit of 3% that was set beforehand, as do its trends. It had no case like this one, so this counts as unchecked.", "Vertical affinities and the other thresholds have no check of their own."], "check_of_the_search": "120 of these molecules, of up to 25 atoms, were drawn at random and calculated again from other starts, with twice the search. Of 63 main-group ones, 59 kept their ionisation energies and adiabatic affinity within 0.05 eV (about 0.5% of an ionisation energy), and in 1 a value changed by over 0.2 eV or only one search found the ion. Of 57 with a transition metal, 54 kept their ionisation energies and adiabatic affinity within 0.05 eV (about 0.5% of an ionisation energy), and in none a value changed by over 0.2 eV or only one search found the ion.", "check_in_a_second_code": "Psi4 1.11 repeated ωB97M-V's single points for 56 small molecules drawn at random, from its own first guess and with no search for the electronic state. Of 99 adiabatic ionisation energies and affinities, 88 agree within 0.02 eV (about 0.2% of an ionisation energy, or 1% of an affinity), and 9 differ by over 0.1 eV. In 8 of those Psi4's total energies are the higher, as they would be if it stopped in a higher state. The median difference is 0.3 meV. ", "ionisation": {"vertical_ionisation_energy": {"eV": {"ωB97M-V": 8.63, "PBE0-D3(BJ)": 8.18, "r²SCAN-D4": 7.9, "B2GP-PLYP-D3(BJ)": 8.53}, "agreement": "They agree on its sign, and span 0.73 eV (8% of ωB97M-V's).", "of_which_eV": {"spin–orbit": 0.0}}, "adiabatic_ionisation_energy": {"the_ion_is": "rearranged", "eV": {"ωB97M-V": 7.19, "PBE0-D3(BJ)": 7.05, "r²SCAN-D4": 6.94, "B2GP-PLYP-D3(BJ)": 7.18}, "agreement": "They agree on its sign, and span 0.25 eV (3% of ωB97M-V's).", "of_which_eV": {"zero-point": 0.02, "spin–orbit": 0.0}}, "the_ion's_relaxation_from_the_neutral's_structure_in_ωB97M-V_eV": -1.47, "the_orbital_that_is_emptied_in_ωB97M-V": {"percent_on": {"C 2p": 63, "Zr 4d": 19, "H 1s": 10}, "rms_radius_Å": 1.6, "without_that_electron_it_is_a": "doublet"}, "notes": ["ZrEt4⁺ has 2 new Zr–C contacts at a bonding distance (2.59, 2.62 Å) and 3 new Zr–H contacts at a bonding distance (2.15, 2.19, 2.24 Å).", "A spectrum is unlikely to show the adiabatic value, since that form is so unlike the neutral, and a barrier may lie between them."]}, "attachment": {"adiabatic_electron_affinity": {"eV": {"ωB97M-V": 0.1, "PBE0-D3(BJ)": 0.08, "r²SCAN-D4": 0.09, "B2GP-PLYP-D3(BJ)": 0.01}, "agreement": "They leave its sign open, as one is within 0.05 eV of zero, and span 0.09 eV (90% of ωB97M-V's).", "of_which_eV": {"zero-point": 0.1, "spin–orbit": 0.0}}, "anion's_vertical_detachment_energy": {"eV": {"ωB97M-V": 0.62, "PBE0-D3(BJ)": 0.6, "r²SCAN-D4": 0.61, "B2GP-PLYP-D3(BJ)": 0.54}, "agreement": "They agree on its sign, and span 0.08 eV (13% of ωB97M-V's).", "of_which_eV": {"spin–orbit": 0.0}}, "the_extra_electron's_orbital_in_the_relaxed_anion_in_ωB97M-V": {"percent_on": {"Zr 4d": 80, "Zr 5s": 10, "H 1s": 5}, "rms_radius_Å": 1.9, "without_that_electron_it_is_a": "singlet"}, "notes": ["At the neutral's structure, ZrEt4⁻ isn't bound in these calculations, so no vertical affinity is given."]}, "breaking": {"a_threshold_is": "The least energy that an electron has to bring, for two parts at rest in their lowest forms. An ion can appear later than that, since no barrier or rate of breaking is calculated, and attachment happens only at the molecule's resonances, which aren't calculated either. A negative threshold means that the step gives out energy. To break a bond into neutrals or an ion pair, an electron usually has to excite the molecule first, which can take several eV more than the energy given. Only the breaks that are listed were calculated, and another, such as one within a ligand or the loss of H2 or HX, may need less.", "breaks": [{"parts": [{"species": "ZrEt3", "name": "triethylzirconium", "spins": {"ZrEt3": "doublet", "ZrEt3⁺": "singlet", "ZrEt3⁻": "singlet"}, "in_ωB97M-V_eV": {"adiabatic ionisation energy, to ZrEt3⁺ (rearranged)": 4.87, "adiabatic electron affinity": 0.47}, "notes": ["ZrEt3⁺ has 3 new Zr–C contacts at a bonding distance (2.56 Å) and 3 new Zr–H contacts at a bonding distance (2.15 Å).", "In the search's def2-SVP, the lowest form with the neutral's bonds is a singlet 1.2 eV higher, which may not be a minimum."]}, {"species": "C2H5", "name": "ethyl radical", "spins": {"C2H5": "doublet", "C2H5⁺": "singlet", "C2H5⁻": "singlet"}, "in_ωB97M-V_eV": {"adiabatic ionisation energy": 7.99, "adiabatic electron affinity": -0.24}}], "thresholds": [{"bond dissociation energy at 0 K": "ZrEt4 → ZrEt3 + C2H5", "eV": {"ωB97M-V": 2.99, "PBE0-D3(BJ)": 2.83, "r²SCAN-D4": 2.7, "B2GP-PLYP-D3(BJ)": 2.98}, "agreement": "They agree on its sign, and span 0.29 eV (10% of ωB97M-V's).", "of_which_eV": {"zero-point": -0.14, "spin–orbit": 0.0}}, {"dissociative ionisation": "e⁻ + ZrEt4 → ZrEt3⁺ (rearranged) + C2H5 + 2 e⁻", "eV": {"ωB97M-V": 7.87, "PBE0-D3(BJ)": 7.7, "r²SCAN-D4": 7.6, "B2GP-PLYP-D3(BJ)": 7.87}, "agreement": "They agree on its sign, and span 0.27 eV (3% of ωB97M-V's).", "of_which_eV": {"zero-point": -0.07, "spin–orbit": 0.0}, "dissociation_energy_of_ZrEt4⁺_into_these_in_ωB97M-V_eV": 0.68}, {"dissociative ionisation": "e⁻ + ZrEt4 → ZrEt3 + C2H5⁺ + 2 e⁻", "eV": {"ωB97M-V": 10.99, "PBE0-D3(BJ)": 11.0, "r²SCAN-D4": 10.99, "B2GP-PLYP-D3(BJ)": 11.07}, "agreement": "They agree on its sign, and span 0.08 eV (1% of ωB97M-V's).", "of_which_eV": {"zero-point": -0.1, "spin–orbit": 0.0}, "dissociation_energy_of_ZrEt4⁺_into_these_in_ωB97M-V_eV": 3.8}, {"dissociative attachment": "e⁻ + ZrEt4 → ZrEt3⁻ + C2H5", "eV": {"ωB97M-V": 2.53, "PBE0-D3(BJ)": 2.46, "r²SCAN-D4": 2.35, "B2GP-PLYP-D3(BJ)": 2.45}, "agreement": "They agree on its sign, and span 0.18 eV (7% of ωB97M-V's).", "of_which_eV": {"zero-point": -0.21, "spin–orbit": 0.0}, "dissociation_energy_of_ZrEt4⁻_into_these_in_ωB97M-V_eV": 2.63}, {"dissociative attachment": "e⁻ + ZrEt4 → ZrEt3 + C2H5⁻", "eV": {"ωB97M-V": 3.24, "PBE0-D3(BJ)": 3.22, "r²SCAN-D4": 3.14, "B2GP-PLYP-D3(BJ)": 3.32}, "agreement": "They agree on its sign, and span 0.18 eV (6% of ωB97M-V's).", "of_which_eV": {"zero-point": -0.18, "spin–orbit": 0.0}, "dissociation_energy_of_ZrEt4⁻_into_these_in_ωB97M-V_eV": 3.34}, {"ion pair": "e⁻ + ZrEt4 → ZrEt3⁺ (rearranged) + C2H5⁻ + e⁻", "eV": {"ωB97M-V": 8.11, "PBE0-D3(BJ)": 8.09, "r²SCAN-D4": 8.04, "B2GP-PLYP-D3(BJ)": 8.21}, "agreement": "They agree on its sign, and span 0.17 eV (2% of ωB97M-V's).", "of_which_eV": {"zero-point": -0.11, "spin–orbit": 0.0}}]}], "notes": ["In ωB97M-V the lowest dissociative ionisation here is e⁻ + ZrEt4 → ZrEt3⁺ (rearranged) + C2H5 + 2 e⁻, at 7.87 eV. It's the lowest in the other methods too.", "Of the thresholds given, the lowest whose ion keeps its own bonds is e⁻ + ZrEt4 → ZrEt3 + C2H5⁺ + 2 e⁻, at 10.99 eV.", "In ωB97M-V the lowest dissociative attachment here is e⁻ + ZrEt4 → ZrEt3⁻ + C2H5, at 2.53 eV. It's the lowest in the other methods too."]}, "structures": [{"species": "ZrEt4", "spin": "singlet", "in_ωB97X-D3(BJ)": {"parts": [{"part": "Zr", "count": 1, "Hirshfeld_charge_e": 0.69}, {"part": "Et", "count": 4, "distances_Å": {"Zr–C": 2.223}, "Hirshfeld_charge_e": -0.18}], "angles_degrees": {"C–Zr–C": [107, 108, 110, 111, 112]}, "zero_point_energy_eV": 6.903, "atoms_Å": "Zr 0.000 0.000 0.000; C -2.785 0.348 1.206; C -2.003 0.964 0.034; H -3.067 -0.699 1.002; H -2.189 0.339 2.139; H -3.717 0.890 1.442; H -1.843 2.047 0.207; H -2.568 0.878 -0.912; C 0.658 2.191 2.254; C 1.229 0.930 1.591; H 1.300 2.581 3.064; H 0.532 3.010 1.526; H -0.336 2.006 2.697; H 1.384 0.128 2.345; H 2.233 1.133 1.166; C -0.024 0.551 -3.063; C 0.999 0.204 -1.970; H -0.507 1.526 -2.876; H 0.423 0.606 -4.071; H -0.835 -0.197 -3.118; H 1.504 -0.757 -2.201; H 1.802 0.966 -1.925; C -1.148 -2.578 -0.832; C -0.289 -2.165 0.377; H -1.575 -3.592 -0.743; H -2.011 -1.899 -0.982; H -0.564 -2.560 -1.768; H 0.634 -2.768 0.434; H -0.839 -2.327 1.324"}}, {"species": "ZrEt4⁺", "spin": "doublet", "⟨S²⟩_in_ωB97M-V": 0.75, "starts_relaxed": {"by the learned potential": 34, "by DFT": 3}, "in_ωB97X-D3(BJ)": {"parts": [{"part": "Zr", "count": 1, "Hirshfeld_charge_e": 0.61, "Hirshfeld_spin": 0.11}, {"part": "Et", "count": 2, "distances_Å": {"Zr–C": 2.162}, "Hirshfeld_charge_e": 0.04, "Hirshfeld_spin": 0.02}, {"part": "Et", "count": 1, "distances_Å": {"Zr–C": 2.618}, "Hirshfeld_charge_e": 0.29, "Hirshfeld_spin": 0.83}, {"part": "Et", "count": 1, "distances_Å": {"Zr–C": 2.18}, "Hirshfeld_charge_e": 0.03, "Hirshfeld_spin": 0.02}], "angles_degrees": {"C–Zr–C": [86, 109, 110, 112, 114, 124]}, "zero_point_energy_eV": 6.924, "atoms_Å": "Zr 0.000 0.000 0.000; C -0.733 -2.202 -1.149; C 0.451 -2.105 -0.204; H -0.466 -2.469 -2.182; H -1.535 -2.867 -0.800; H -1.289 -1.210 -1.293; H 0.337 -2.703 0.713; H 1.420 -2.329 -0.677; C -2.011 2.468 -0.350; C -2.377 1.027 -0.385; H -1.859 2.888 -1.354; H -1.129 2.681 0.279; H -2.841 3.035 0.119; H -2.970 0.638 -1.220; H -2.456 0.474 0.566; C 0.649 1.254 -2.209; C 1.497 1.245 -0.948; H -0.374 0.765 -2.073; H 1.089 0.679 -3.036; H 0.381 2.255 -2.573; H 2.478 0.764 -1.081; H 1.634 2.239 -0.494; C 1.162 0.124 2.280; C -0.315 0.460 2.108; H 1.777 0.987 2.568; H 1.353 -0.709 2.970; H 1.676 -0.241 1.330; H -0.566 1.484 2.420; H -0.978 -0.246 2.632"}}, {"species": "ZrEt4⁻", "spin": "doublet", "⟨S²⟩_in_ωB97M-V": 0.75, "starts_relaxed": {"by the learned potential": 34, "by DFT": 3}, "in_ωB97X-D3(BJ)": {"parts": [{"part": "Zr", "count": 1, "Hirshfeld_charge_e": 0.5, "Hirshfeld_spin": 0.78}, {"part": "Et", "count": 4, "distances_Å": {"Zr–C": 2.308}, "Hirshfeld_charge_e": -0.37, "Hirshfeld_spin": 0.05}], "angles_degrees": {"C–Zr–C": [97, 102, 103, 131, 132]}, "zero_point_energy_eV": 6.8, "atoms_Å": "Zr 0.000 0.000 0.000; C -3.203 0.264 0.833; C -2.206 0.620 -0.278; H -3.196 -0.822 1.043; H -2.938 0.764 1.782; H -4.258 0.536 0.613; H -2.247 1.709 -0.493; H -2.519 0.125 -1.227; C 1.901 2.014 1.798; C 1.554 0.528 1.630; H 2.709 2.221 2.532; H 2.226 2.462 0.840; H 1.019 2.595 2.126; H 1.243 0.097 2.605; H 2.475 -0.034 1.345; C 0.227 0.770 -3.191; C 0.857 1.112 -1.834; H -0.867 0.926 -3.175; H 0.618 1.364 -4.045; H 0.384 -0.294 -3.448; H 1.959 0.981 -1.881; H 0.703 2.196 -1.617; C -1.183 -3.003 -0.700; C -0.367 -2.249 0.359; H -1.367 -4.074 -0.468; H -2.175 -2.537 -0.845; H -0.682 -2.974 -1.685; H 0.610 -2.753 0.518; H -0.890 -2.313 1.343"}}], "run_times": ["ωB97X-D3(BJ) relaxations of a neutral species, with its vibrations, and its single points in four functionals and with spin–orbit coupling, and its ions at that structure, its Hartree–Fock orbitals and its dipole in small fields, in PySCF (29 atoms): 1,385 s on 16 vCPUs (AMD EPYC).", "search over the ions' shapes, conformers and spins, with the learned potential OrbMol-v2, 3 runs (7 to 29 atoms): 40 to 410 s each on 4 vCPUs (AMD EPYC).", "ωB97X-D3(BJ) relaxations of a cation, with its vibrations, and its single points in four functionals and with spin–orbit coupling, in PySCF (29 atoms): 1,326 s on 16 vCPUs (AMD EPYC).", "ωB97X-D3(BJ) relaxations of an anion, with its vibrations, and its single points in four functionals and with spin–orbit coupling, in PySCF (29 atoms): 1,614 s on 16 vCPUs (AMD EPYC).", "ωB97X-D3(BJ) relaxations of a neutral species, with its vibrations, and its single points in four functionals and with spin–orbit coupling, and its ions at that structure, its Hartree–Fock orbitals and its dipole in small fields, in PySCF (22 atoms): 1,261 s on 8 vCPUs (AMD EPYC).", "ωB97X-D3(BJ) relaxations of a cation, with its vibrations, and its single points in four functionals and with spin–orbit coupling, in PySCF (22 atoms): 1,065 s on 8 vCPUs (AMD EPYC).", "ωB97X-D3(BJ) relaxations of an anion, with its vibrations, and its single points in four functionals and with spin–orbit coupling, in PySCF (22 atoms): 2,644 s on 8 vCPUs (AMD EPYC).", "ωB97X-D3(BJ) relaxations of a neutral species, with its vibrations, and its single points in four functionals and with spin–orbit coupling, and its ions at that structure, its Hartree–Fock orbitals and its dipole in small fields, in PySCF (7 atoms): 108 s on 4 vCPUs (AMD EPYC).", "ωB97X-D3(BJ) relaxations of a cation, with its vibrations, and its single points in four functionals and with spin–orbit coupling, in PySCF (7 atoms): 83 s on 4 vCPUs (AMD EPYC).", "ωB97X-D3(BJ) relaxations of an anion, with its vibrations, and its single points in four functionals and with spin–orbit coupling, in PySCF (7 atoms): 101 s on 4 vCPUs (Intel Xeon)."]}